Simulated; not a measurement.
{"formula": "BaMo4O8(PO4)2", "space_group": "I-42m", "property": "point defect", "of": {"defect": "F on O's site", "site": ["O", "8i", 0.1411, 0.1411, 0.2211]}, "method": {"name": "HSE06 supercell at one k-point, with the atoms held where r²SCAN left them after a search in PBEsol, and corrected for its size", "program": "VASP 6.6.1, with our DFT code for the band gap and the permittivities, and pydefect 0.10.1 for the correction"}, "notes": ["Each charge's spin was chosen at a k-point that splits degenerate levels, and in PBEsol unless another came close there, so a higher one may be the true one. Only the nearest neighbours are listed, so longer bonds may be left out.", "In such a compound of Mo, HSE06's gap may be too wide as well as too narrow, and the levels' depths err with it.", "The remaining notes are on the crystal's structure and ground state.", "The gap in r²SCAN is typically 20 to 30% too narrow, by our tests."], "caution": "Some of these results are doubtful; see the notes after them.", "values": {"host_band_gap_eV": 3.21, "stable_charges": null, "transition_levels": [{"charges": "+1/0", "above_valence_band_eV": 1.01, "below_conduction_band_eV": 2.2}, {"charges": "0/-1", "above_valence_band_eV": null, "below_conduction_band_eV": null}]}, "structure": {"cell": {"a": 7.475, "c": 11.254}, "sites": [["Ba", "2a", 0, 0, 0], ["Mo", "8i", 0.1219, 0.1219, 0.3697], ["P", "4c", 0, 0.5, 0], ["O", "8i", 0.1291, 0.1291, 0.5865], ["O", "8i", 0.1411, 0.1411, 0.2211], ["O", "16j", 0.1144, 0.3744, 0.9222]], "relaxed_in": "r²SCAN", "starting_structure": "a measured one from the Crystallography Open Database"}, "ground_state": {"method": "r²SCAN", "program": "our DFT code", "energy_above_hull_meV_per_atom": 0, "magnetic_order": "none"}, "notes_on_the_results": {"notes": ["Charges from +1 to −3 were calculated, in a supercell of 92 atoms whose images lie 10.6 Å apart. There, at one mean-value k-point, away from Γ, VASP relaxed 20 defect structures with PBEsol, and then, with r²SCAN, the best at each charge that the defect held. A relaxation stops, often at its first step in the second functional, once it is predicted to gain under 4 meV more in the first or 8 meV in the second, and that gain is counted. One that runs out of steps may have up to 50 meV left. The size correction (after Kumagai and Oba) uses a static permittivity of 7.6 to 9.0 by axis. Of three sites it is on the one that is lowest at a charge of +1, by 0.19 and 0.46 eV in PBEsol. Its other charges were started only there, and on another site its levels may differ.", "VASP then ran HSE06 on four of the defect's structures and on the perfect cell, with the atoms held. Those are the states that were stable in r²SCAN or might become so, and the hybrid hasn't tested any other charge. The valence-band top is the perfect cell's highest level, moved by r²SCAN's step from its k-point to the true top, and the gap of 3.2 eV is HSE06's by our DFT code.", "The study in r²SCAN has these doubts. A charge more negative than −1 would be unusual for this defect, and isn't counted. Its last electrons may be trapped on the host's atoms beside it. At a charge of −1, but for the move of the conduction-band bottom to HSE06's, electrons are bound hardly more deeply than in the perfect crystal, if at all, and may lie on the host. So that charge isn't counted. Whether a charge more negative than 0 is stable isn't known, since that turns on an energy that this method can't give. The hybrid ran only on its structures, so a level beside a charge of −1 and −2 isn't settled here either.", "As the Fermi level rises through the gap, the defect's charge seems to go from +1 to 0, then −1. (+1/0) lies 1.01 eV above the valence-band top and 2.20 eV below the conduction-band bottom. (0/−1) isn't settled, and came out 2.29 eV above the valence-band top and 0.92 eV below the conduction-band bottom.", "Counting from the valence-band top, the study from r²SCAN's energies, in the same gap, has (+1/0) at 1.26 eV; (0/−1) at 2.36 eV; (−1/−2) at 3.12 eV. Not all of that study's levels are settled.", "At a charge of +1, it has 1 Mo at 1.84 Å, where O had 1 Mo at 1.69 Å. At a charge of 0, with one unpaired electron and 73% of the atoms' spin on one Mo, it has 1 Mo at 1.92 Å and 1 Ba at 2.78 Å, where O had 1 Mo at 1.69 Å and 1 Ba at 2.90 Å. At a charge of −1, with two unpaired electrons and 79% of the atoms' spin on one Mo, it has 1 Mo at 2.02 Å and 1 Ba at 2.62 Å, where O had 1 Mo at 1.69 Å.", "At a charge of +1, HSE06 leaves a force of 0.9 eV/Å, net of any in the perfect cell, on an atom, so that state might gain up to some tenths of an eV by relaxing."], "on_the_method": {"known_error": "Twenty donors' levels were 0.13 eV from measured ones on average, but the eight deeper than 0.1 eV were 0.3 off and the worst 1.2."}}, "run_times": {"this_property": ["Our DFT code, r²SCAN single point (23 atoms, 3×3×3 k-mesh): 10 s on 4 vCPUs (AMD EPYC).", "Our DFT code, HSE06 single point with band energies (23 atoms, 3×3×3 k-mesh, bands at 5 k-points): 2.1 min on 16 vCPUs (AMD EPYC).", "Our DFT code, r²SCAN single point with band energies (23 atoms, 75 k-points, bands at 4 k-points): 17 s on 4 vCPUs (AMD EPYC).", "Our DFT code, r²SCAN DFPT Γ-point phonons, permittivity and Born charges with their ground state (23 atoms, 75 k-points, further k-points of its own for the field's response): 71 s on 16 vCPUs (AMD EPYC).", "pydefect, finite-size charge corrections, 25 runs: 2 to 3 s each on 4 vCPUs (AMD EPYC), summing to 69 s.", "Its runs, timed or not, include those on the perfect crystal, and the semilocal search for the defect's structures."]}}